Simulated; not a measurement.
{"formula": "NaNbO3", "space_group": "R3c", "property": "Seebeck coefficient against doping and temperature", "of": {"carriers": "holes"}, "method": {"name": "Boltzmann equation at a constant relaxation time, on HSE06's bands with spin–orbit coupling, as our own script fitted them to its levels and r²SCAN's", "program": "The DFT code and BoltzTraP2 26.3.1", "known_error": "In our only tests with gaps over 1 eV in r²SCAN, on three oxides and TiCoSb, whose gaps reach 2.2 eV, it fell short of all 14 measured coefficients, typically by a third."}, "notes": ["BoltzTraP2 interpolated the bands from 197 k-points that symmetry leaves distinct, and misses further points near the edges by about 1 meV.", "Each mass is that of one parabolic band with as many holes and the same conductivity or Seebeck coefficient.", "The values without an axis are for grains of all orientations side by side.", "While one sign of carrier conducts, the coefficient depends on how the relaxation time changes with energy, and not on its length. The second set of values has scattering in proportion to the density of states, which in doped crystals missed measurements by more, nearly always falling short, and sometimes had the wrong sign.", "Doping only moves the Fermi level in the static crystal's bands, which is crude at 10²¹ per cm³. Phonon drag and polarons are left out, and whether the crystal can be so doped or so heated isn't calculated.", "The remaining notes are on the crystal's structure and ground state.", "In a wide-gap oxide of Ti, V, Nb, Ta, Mo or W, the gap in r²SCAN is typically 0 to 15% below the measured edge of absorption, by our tests."], "caution": "Some of these results are doubtful; see the notes after them.", "structure": {"cell": {"a": 5.488, "c": 13.77}, "sites": [["Na", "6a", 0, 0, 0], ["Nb", "6a", 0, 0, 0.2396], ["O", "18b", 0.0988, 0.3366, 0.3066]], "relaxed_in": "r²SCAN", "starting_structure": "a measured one from the Crystallography Open Database"}, "values": {"net_doping_per_cm3": [1e+18, 1e+19, 1e+20, 1e+21], "seebeck_coefficient_microvolt_per_K": {"300 K": [814, 615, 417, 221], "600 K": [868, 669, 471, 272], "900 K": [891, 693, 494, 294]}, "seebeck_coefficient_with_scattering_by_density_of_states_microvolt_per_K": {"300 K": [778, 580, 386, 213], "600 K": [861, 663, 465, 268], "900 K": [886, 687, 489, 289]}, "seebeck_coefficient_by_axis_microvolt_per_K": {"a": {"300 K": [815, 617, 419, 222], "600 K": [868, 670, 472, 272], "900 K": [891, 692, 494, 294]}, "c": {"300 K": [811, 612, 414, 218], "600 K": [866, 668, 469, 270], "900 K": [892, 693, 495, 295]}}, "conductivity_over_relaxation_time_1e18_per_ohm_m_s": {"300 K": [0.008, 0.08, 0.81, 8.2], "600 K": [0.0087, 0.087, 0.87, 8.8], "900 K": [0.0087, 0.087, 0.87, 8.7]}, "conductivity_over_relaxation_time_by_axis_1e18_per_ohm_m_s": {"a": {"300 K": [0.0079, 0.079, 0.8, 8.1], "600 K": [0.0087, 0.087, 0.87, 8.8], "900 K": [0.0087, 0.087, 0.87, 8.7]}, "c": {"300 K": [0.0083, 0.083, 0.83, 8.4], "600 K": [0.0088, 0.088, 0.88, 8.8], "900 K": [0.0087, 0.087, 0.87, 8.8]}}, "fermi_level_below_the_valence_band_top_eV": {"300 K": [-0.17, -0.11, -0.05, 0.02], "600 K": [-0.39, -0.28, -0.16, -0.03], "900 K": [-0.63, -0.45, -0.28, -0.09]}, "conductivity_mass_in_electron_masses": {"300 K": [3.5, 3.5, 3.5, 3.4], "600 K": [3.2, 3.2, 3.2, 3.2], "900 K": [3.2, 3.2, 3.2, 3.2]}, "seebeck_mass_in_electron_masses": {"300 K": [12, 12, 12, 11], "600 K": [9.1, 9.1, 9.0, 8.7], "900 K": [7.2, 7.2, 7.2, 7.0]}, "highest_power_factor_over_relaxation_time_1e10_W_per_m_K2_s": {"300 K": 40, "600 K": 65, "900 K": 76}, "doping_at_that_power_factor_per_cm3": {"300 K": 1e+21, "600 K": 1e+21, "900 K": 1e+21}, "seebeck_coefficient_at_that_power_factor_microvolt_per_K": {"300 K": 221, "600 K": 272, "900 K": 294}, "gap_of_these_bands_eV": 4.27}, "ground_state": {"method": "r²SCAN", "program": "dft", "energy_above_hull_meV_per_atom": 0, "magnetic_order": "none"}, "notes_on_the_results": {"notes": ["The bands are r²SCAN's, corrected by a fit to HSE06's own levels at 44 k-points. Near the edges the fit misses a point that is left out of it by about 2 meV, on average.", "The bands have a gap of 4.27 eV, against a gap of 3.30 eV in r²SCAN with spin–orbit coupling.", "Within 0.3 eV of their top, the valence bands have maxima at Γ (one valley, shared by 2 bands) and at Γ (one valley, 0.15 eV lower).", "The highest power factor is sought among the dopings of 10¹⁷ to 10²¹ per cm³ that give the coefficient the carriers' own sign, and leave the Fermi level within 0.5 eV of the gap. At 300, 600 and 900 K it is still rising at one of those limits."]}, "run_times": {"this_property": ["r²SCAN+SOC single point with band energies, 4 runs (10 atoms, 108 k-points): from 11 s (bands at 44 k-points) to 20 s (bands at 90 k-points) on 16 vCPUs (Intel Xeon), summing to 61 s.", "r²SCAN+SOC single point with band energies (10 atoms, 108 k-points, bands at 10 k-points): 21 s on 4 vCPUs (Intel Xeon).", "Gaussian-process model of a hybrid's correction to the bands, 3 runs: 1 to 2 s each on 4 vCPUs (AMD EPYC), summing to 5 s.", "HSE06+SOC single point with band energies, 2 runs (10 atoms, 50 k-points, light settings): 2.7 min (bands at 19 k-points) and 2.9 min (bands at 15 k-points) on 16 vCPUs (Intel Xeon).", "BoltzTraP2, band interpolation and Boltzmann transport (10 atoms, 24 bands, 197 irreducible k-points): 14 s on 4 vCPUs (AMD EPYC).", "BoltzTraP2, band interpolation and search for valleys (10 atoms, 24 bands, 197 irreducible k-points): 4 s on 4 vCPUs (AMD EPYC).", "Together these used 1.8 vCPU-hours."]}}